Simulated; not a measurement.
{"formula": "MgGaRhO4", "space_group": "P4_122", "property": "effective masses", "method": {"name": "r²SCAN without spin–orbit coupling or phonons, as the bare bands' conductivity masses, averaged over each edge's carriers at 300 K", "program": "The DFT code and BoltzTraP2 26.3.1", "known_error": "We have no test on the edges of a gap that may lie between d levels, whose masses depend strongly on the functional."}, "notes": ["A carrier's mass is the harmonic mean over directions.", "The distance to the next band is the least at one k-point, among the states within 0.1 eV of the edge.", "The remaining notes are on the crystal's structure and ground state.", "In our tests on compounds of Rh, Ir, Pd, Pt or Au with oxygen or a halogen, the gap in r²SCAN was typically 30 to 50% narrower than HSE06's, which may itself be too wide."], "caution": "Some of these results are doubtful; see the notes after them.", "structure": {"cell": {"a": 5.912, "c": 8.371}, "sites": [["Mg", "4a", 0, 0.2446, 0], ["Ga", "4c", 0.2513, 0.2513, 0.375], ["Rh", "4b", 0.5, 0.2449, 0], ["O", "8d", 0.0048, 0.2516, 0.7535], ["O", "8d", 0.2509, 0.4886, 0.9944]], "relaxed_in": "r²SCAN", "starting_structure": "a calculated one from the Open Quantum Materials Database"}, "values": {"electron_mass_mₑ": 0.87, "electron_masses_by_direction_mₑ": {"in the ab plane": 0.61, "along c": 6.0}, "electron_density_of_states_mass_mₑ": 1.2, "effective_density_of_conduction_states_at_300_K_per_cm3": 3.4e+19, "conduction_bottom_at": "M", "distance_to_the_next_conduction_band_eV": 0.0, "hole_mass_mₑ": 2.4, "hole_masses_by_direction_mₑ": {"in the ab plane": 2.2, "along c": 3.0}, "hole_density_of_states_mass_mₑ": 2.3, "effective_density_of_valence_states_at_300_K_per_cm3": 8.8e+19, "valence_top_at": "M", "distance_to_the_next_valence_band_eV": 0.06}, "ground_state": {"method": "r²SCAN", "program": "dft", "energy_above_hull_meV_per_atom": 0, "magnetic_order": "none"}, "notes_on_the_results": {"notes": ["The gap of these bands, 1.59 eV, is well under HSE06's with spin–orbit coupling, 3.15, but HSE06 can overstate the gaps of such compounds, so either may be the nearer."]}, "run_times": {"this_property": ["r²SCAN single point with band energies, 5 runs (28 atoms, 36 k-points): from 11 s (bands at 30 k-points) to 81 s (bands at 320 k-points) on 16 vCPUs, summing to 3.6 min.", "BoltzTraP2, band interpolation and Boltzmann transport (28 atoms, 8 bands, 227 irreducible k-points): 3 s on 4 vCPUs (AMD EPYC).", "Together these used 59 vCPU-minutes."]}}